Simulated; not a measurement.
{"formula": "BaIn2Se4", "space_group": "Fddd", "property": "point defect", "of": {"defect": "Se on In's site", "site": ["In", "32h", 0.0868, 0.3043, 0.2498]}, "method": {"name": "HSE06 supercell at one k-point, with the atoms held where r²SCAN+rVV10 left them after a search in PBEsol, and corrected for its size", "program": "VASP 6.6.1, with our DFT code for the band gap and the permittivities, and pydefect 0.10.1 for the correction"}, "notes": ["Charges from +3 to −3 were calculated, in a supercell of 56 atoms whose images lie 13.2 Å apart. There, at one mean-value k-point, away from Γ, VASP relaxed 29 defect structures with PBEsol, and then, with r²SCAN+rVV10, the best at each charge that the defect held. A relaxation stops, often at its first step in the second functional, once it is predicted to gain under 4 meV more in the first or 8 meV in the second, and that gain is counted. One that runs out of steps may have up to 50 meV left. The size correction (after Kumagai and Oba) uses a static permittivity of 8.0 to 10.6 by axis. Of two sites it is on the one that is lowest at a charge of +3, by 0.16 eV in PBEsol. Its other charges were started only there, and on another site its levels may differ.", "Only the nearest neighbours are listed, so longer bonds may be left out.", "The remaining notes are on the crystal's structure and ground state.", "The gap in r²SCAN+rVV10 is typically 20 to 30% too narrow, by our tests."], "caution": "Some of these results are doubtful; see the notes after them.", "values": {"host_band_gap_eV": 2.67, "stable_charges": [3, 2, 1, 0, -1, -3], "further_charges_may_be_stable": true, "transition_levels": [{"charges": "+3/+2", "above_valence_band_eV": 0.27, "below_conduction_band_eV": 2.4}, {"charges": "+2/+1", "above_valence_band_eV": 0.43, "below_conduction_band_eV": 2.24}, {"charges": "+1/0", "above_valence_band_eV": 1.12, "below_conduction_band_eV": 1.55}, {"charges": "0/-1", "above_valence_band_eV": 1.22, "below_conduction_band_eV": 1.45}, {"charges": "-1/-3", "above_valence_band_eV": 2.42, "below_conduction_band_eV": 0.26}]}, "structure": {"origin_choice": 2, "cell": {"a": 13.639, "b": 22.529, "c": 22.768}, "sites": [["Ba", "8a", 0.125, 0.125, 0.125], ["Ba", "8b", 0.125, 0.125, 0.625], ["Ba", "16g", 0.125, 0.125, 0.3726], ["In", "32h", 0.0868, 0.3043, 0.2498], ["In", "32h", 0.1245, 0.2613, 0.7507], ["Se", "32h", 0.001, 0.25, 0.3372], ["Se", "32h", 0.0014, 0.2504, 0.6633], ["Se", "32h", 0.0043, 0.0927, 0.2488], ["Se", "32h", 0.0166, 0.0853, 0.7512]], "relaxed_in": "r²SCAN+rVV10", "starting_structure": "a calculated one from the Materials Project"}, "ground_state": {"method": "r²SCAN+rVV10", "program": "our DFT code", "energy_above_hull_meV_per_atom": 0, "magnetic_order": "none"}, "notes_on_the_results": {"notes": ["VASP then ran HSE06 on seven of the defect's structures and on the perfect cell, with the atoms held. Those are the states that were stable in r²SCAN or might become so, and the hybrid hasn't tested any other charge. The valence-band top is the perfect cell's highest level, moved by r²SCAN's step from its k-point to the true top, and the gap of 2.7 eV is HSE06's by our DFT code.", "As the Fermi level rises through the gap, the defect's charge goes from +3 to +2, then +1, then 0, then −1, then −3. (+3/+2) lies 0.27 eV above the valence-band top and 2.40 eV below the conduction-band bottom. (+2/+1) lies 0.43 eV above the valence-band top and 2.24 eV below the conduction-band bottom. (+1/0) lies 1.12 eV above the valence-band top and 1.55 eV below the conduction-band bottom. (0/−1) lies 1.22 eV above the valence-band top and 1.45 eV below the conduction-band bottom. (−1/−3) lies 2.42 eV above the valence-band top and 0.26 eV below the conduction-band bottom. It takes more than one electron at once, but there the charge −2 lies 0.06 eV higher, so near that a negative U isn't shown.", "Counting from the valence-band top, the study from r²SCAN+rVV10's energies, in the same gap, has (+3/+2) at 0.14 eV; (+2/+1) at 0.15 eV; (+1/0) at 1.02 eV; (0/−1) at 1.21 eV; (−1/−3) at 2.27 eV.", "At a charge of +3, it has 3 Se at 2.38 to 2.41 Å, where In had 4 Se at 2.55 to 2.63 Å (of which 1 Se is now 3.36 Å away), and lies 0.3 Å off the site, and one Se atom has moved 0.9 Å away from the defect's site, and two Se have formed a bond of 2.39 Å. At a charge of +2, with one unpaired electron and 83% of the atoms' spin on three Se, it has 3 Se at 2.39 to 2.63 Å, where In had 4 Se at 2.55 to 2.63 Å (of which 1 Se is now 3.48 Å away), and lies 0.3 Å off the site, and 2 Se atoms have moved 0.7 to 0.8 Å off their sites, and two Se have formed a bond of 2.41 Å. At a charge of +1, it has 4 Se at 2.42 to 2.60 Å, where In had 4 Se at 2.55 to 2.63 Å. At a charge of 0, with one unpaired electron and 90% of the atoms' spin on two Se, it has 4 Se at 2.56 to 2.98 Å, where In had 4 Se at 2.55 to 2.63 Å, and lies 0.4 Å off the site. At a charge of −1, it has 3 Se at 2.51 to 2.72 Å, where In had 4 Se at 2.55 to 2.63 Å (of which 1 Se is now 3.74 Å away), and lies 0.6 Å off the site.", "That near the valence-band top, and at so high a charge, (+3/+2) may not lie in the gap at all, given the error of the correction for the cell's size. That near the conduction-band bottom, and at so high a charge, (−1/−3) may not lie in the gap at all, given the error of the correction for the cell's size.", "The charges +2 and 0 are stable by 0.08 eV at most, which is within this method's error, so they may not all be stable. HSE06 often makes so wide a gap too narrow, by a few tenths of an eV or, in the widest, by over 2 eV, so levels may lie further from one edge or both than is given, and one just inside the true gap may be missed."], "on_the_method": {"known_error": "This sort of defect wasn't checked systematically, but donors' levels deeper than 0.1 eV were 0.3 eV from measured ones on average, and anion vacancies' 0.5 eV."}}, "run_times": {"this_property": ["Our DFT code, r²SCAN single point, 2 runs (56 atoms): 13 s (9 k-points) and 30 s (3×3×3 k-mesh) on 16 vCPUs (AMD EPYC).", "Our DFT code, r²SCAN single point with band energies, 3 runs (56 atoms): from 22 s (9 k-points, bands at 4 k-points) to 35 s (3×3×3 k-mesh, bands at 4 k-points) on 16 vCPUs (AMD EPYC), summing to 90 s.", "Our DFT code, HSE06 single point (56 atoms, 3 k-points): 6.6 min on 32 vCPUs (AMD EPYC).", "Our DFT code, r²SCAN DFPT Γ-point phonons, permittivity and Born charges with their ground state (56 atoms, 2×2×2 k-mesh, further k-points of its own for the field's response): 9.4 min on 16 vCPUs (AMD EPYC).", "pydefect, finite-size charge corrections, 38 runs: 2 to 3 s each on 4 vCPUs, summing to 86 s.", "Its runs, timed or not, include those on the perfect crystal, and the semilocal search for the defect's structures."]}}